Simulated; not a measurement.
{"formula": "Ti3Zn2Ga", "space_group": "Cmmm", "property": "Bader charges", "method": {"name": "r²SCAN, with Bader's analysis of the density", "program": "our DFT code", "known_error": "In our tests on over 100 crystals, our DFT code's and VASP's mean charges of an element differed by 0.01 e in the median, and by about 0.3 e at most, in perchlorates, where our DFT code's match a calculation with all the electrons."}, "notes": ["A Bader charge is not an oxidation state: in a salt it's usually smaller, and in an alloy it also counts how the atoms share the space.", "Our own script averages the atoms' charges, and gives any maximum of the density on a bond between two like atoms of a non-metal or metalloid to those atoms.", "Electrons between the atoms, as in an electride, count as an atom's unless the density has a maximum there.", "The remaining notes are on the crystal's structure and ground state.", "r²SCAN can give a metal moments that are too large, or that the real one lacks, and can choose the wrong order."], "structure": {"cell": {"a": 3.981, "b": 11.938, "c": 3.905}, "sites": [["Ti", "2a", 0, 0, 0], ["Ti", "4i", 0, 0.3331, 0], ["Zn", "4j", 0, 0.1682, 0.5], ["Ga", "2c", 0.5, 0, 0.5]], "relaxed_in": "r²SCAN", "starting_structure": "a calculated one from the Alexandria database"}, "values": {"mean_charges_e": {"Ti": 1.02, "Zn": -0.95, "Ga": -1.14}, "mean_basin_volumes_Å3": {"Ti": 12.1, "Zn": 18.2, "Ga": 20.2}}, "ground_state": {"method": "r²SCAN", "program": "our DFT code", "energy_above_hull_meV_per_atom": 12, "magnetic_order": "antiferromagnetic"}, "run_times": {"this_property": ["Our DFT code, r²SCAN single point with Bader charges (12 atoms, 540 k-points, spin-polarised): 27 s on 16 vCPUs (AMD EPYC)."]}}